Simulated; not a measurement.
{"formula": "Cu2NiSnS4", "space_group": "P1", "property": "orbital make-up of the electronic states", "method": {"name": "r²SCAN, with Löwdin's projections of the states", "program": "our DFT code", "known_error": "In our tests on 61 crystals, our DFT code and VASP agreed within 0.05 eV on a centre and 1 point on a share nine times in ten, but another choice of orbitals often changes a share by 10 to 60% of itself, and typically moves a centre by 0.1 eV, or by 0.3 for an early metal's d and 0.7 for a metal's p."}, "notes": ["Our DFT code projects the states on free atoms' orbitals, made orthogonal by Löwdin's method, and our own script averages over energy, so counts and shares are approximate.", "A shell's centre is the mean energy of the middle 80% of its filled states, over all its element's atoms, and its marks are the means around their 10% and 90% points. Its count includes its share of the bonds, so a formally empty shell has one too.", "Energies are from the Fermi level, and states are counted down to −12 eV, or −17 for Sn 5s, Sn 5p and S 3p. A shell may have gaps between its marks, so its centre is a mean and needn't be a level. Weight in a distant band can pull a mark far out, and the centre too.", "Densities of states are of both spins, and are converged to about 5%, except beside narrow peaks and in dips. Those at the Fermi level are averaged over about 0.1 eV, so beside a steep edge they take in its tail.", "The rest of the states lies in shells that aren't named, such as most elements' outer s, or in no orbital, as between the atoms. Most metals' empty p shells aren't projected on, so their neighbours' counts and shares take in part of that weight.", "These states are calculated without spin–orbit coupling, which would split Sn 5p.", "The remaining notes are on the crystal's structure and ground state.", "Without a U, r²SCAN can turn an insulating sulfide or selenide with moments into a metal, as r²SCAN did GaV₄S₈ in our tests, though most such metals had no gap in HSE06 either.", "r²SCAN can give a metal moments that are too large, or that the real one lacks, and can choose the wrong order."], "caution": "The crystal's structure or ground state is in some doubt; see the notes after the results.", "values": {"filled_shells": {"Cu 3d": {"electrons_per_atom": 9.7, "centre_eV": -2.29, "lower_mark_eV": -4.4, "upper_mark_eV": -1.1}, "Ni 3d": {"electrons_per_atom": 8.5, "centre_eV": -2.86, "lower_mark_eV": -5.0, "upper_mark_eV": -1.2}, "Sn 5s": {"electrons_per_atom": 1.3, "centre_eV": -9.11, "lower_mark_eV": -14.8, "upper_mark_eV": -4.1}, "Sn 5p": {"electrons_per_atom": 2.0, "centre_eV": null, "lower_mark_eV": null, "upper_mark_eV": -1.9}, "S 3p": {"electrons_per_atom": 4.8, "centre_eV": -4.38, "lower_mark_eV": -6.5, "upper_mark_eV": -1.2}}, "states_at_the_fermi_level_per_eV_per_atom": 0.1, "mean_states_per_eV_per_atom_in_ranges_from_the_fermi_level": {"−1.5 to 0 eV": 0.7, "−0.3 to 0 eV": 0.088, "0 to 0.3 eV": 0.33, "0 to 1.5 eV": 0.26}, "shares_at_the_fermi_level_percent": {"Ni 3d": 43, "S 3p": 31, "Cu 3d": 16, "Sn 5p": 3, "Sn 5s": 1, "the rest": 6}, "states_at_the_fermi_level_per_eV_per_atom_of_its_element": {"Cu 3d": 0.067, "Ni 3d": 0.36, "Sn 5s": 0.005, "Sn 5p": 0.024, "S 3p": 0.064}}, "structure": {"cell": {"a": 5.268, "b": 5.387, "c": 6.509, "alpha": 67.06, "beta": 66.41, "gamma": 89.67}, "sites": [["Cu", "1a", 0, 0, 0], ["Cu", "1a", 0.2515, 0.7316, 0.5076], ["Ni", "1a", 0.7752, 0.2355, 0.5018], ["Sn", "1a", 0.4993, 0.4783, 0.009], ["S", "1a", 0.1015, 0.6238, 0.2608], ["S", "1a", 0.3778, 0.3491, 0.7351], ["S", "1a", 0.6271, 0.0889, 0.2792], ["S", "1a", 0.8841, 0.8698, 0.7496]], "relaxed_in": "r²SCAN", "starting_structure": "a calculated one from the Materials Project"}, "ground_state": {"method": "r²SCAN", "program": "our DFT code", "energy_above_hull_meV_per_atom": 18, "magnetic_order": "antiferromagnetic", "kind_of_order_is_decided_in_this_method": false}, "notes_on_the_results": {"notes": ["Part of Sn 5p lies far down, among the s bands, which pull its lower mark down to −14.1 eV, and can pull its centre too, which comes out at −6.73 eV, so neither is given as a value.", "Within 1.5 eV of the Fermi level the density of states, per eV and atom and averaged over about 0.1 eV, is highest (1.23) at the lower end of that range. Within 1.5 eV of the Fermi level it is lowest (0.004) at +0.75 eV.", "The remaining notes are on the crystal's structure and ground state.", "The crystal's relaxation began in space group I-4 with 8 atoms in the primitive cell, and didn't keep that symmetry.", "The magnetic order is undecided, since the states that were compared may fill their orbitals differently."]}, "run_times": {"this_property": ["Our DFT code, r²SCAN single point with density of states (16 atoms, 192 k-points, 1,078-point k-mesh for the density of states, spin-polarised): 12 min on 16 vCPUs (AMD EPYC)."]}}